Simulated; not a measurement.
{"formula": "NaCdCl3", "space_group": "R-3", "property": "Bader charges", "method": {"name": "r²SCAN+rVV10, with Bader's analysis of the density", "program": "our DFT code", "known_error": "In our tests on over 100 crystals, our DFT code's and VASP's mean charges of an element differed by 0.01 e in the median, and by about 0.3 e at most, in perchlorates, where our DFT code's match a calculation with all the electrons."}, "notes": ["A Bader charge is not an oxidation state: in a salt it's usually smaller, and in an alloy it also counts how the atoms share the space.", "Our own script averages the atoms' charges, and gives any maximum of the density on a bond between two like atoms of a non-metal or metalloid to those atoms.", "The remaining notes are on the crystal's structure and ground state.", "The gap of a halide in r²SCAN+rVV10 is typically 25 to 35% too narrow, by our tests."], "values": {"mean_charges_e": {"Na": 0.88, "Cd": 1.23, "Cl": -0.71}, "mean_basin_volumes_Å3": {"Na": 9.2, "Cd": 15.9, "Cl": 31.7}}, "structure": {"cell": {"a": 6.727, "c": 18.522}, "sites": [["Na", "6c", 0, 0, 0.1476], ["Cd", "6c", 0, 0, 0.3435], ["Cl", "18f", 0.0156, 0.3668, 0.9193]], "relaxed_in": "r²SCAN+rVV10", "starting_structure": "a calculated one, made by putting other elements into a structure from the Materials Project or the Crystallography Open Database and relaxing it with the learned potential PET-OMat"}, "ground_state": {"method": "r²SCAN+rVV10", "program": "our DFT code", "energy_above_hull_meV_per_atom": 6, "magnetic_order": "none"}, "run_times": {"this_property": ["Our DFT code, r²SCAN+rVV10 single point with Bader charges (10 atoms, 196 k-points): 21 s on 4 vCPUs (Intel Xeon)."]}}